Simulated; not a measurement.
{"formula": "ZnMn2O4", "space_group": "I4_1/amd", "property": "surface energy and band edges", "of": {"face": "(1 1 0)", "terminations": ["Zn, with 2 O at 0.92 Å beneath it as cut", "2 O, with 2 Mn at 0.09 Å beneath it as cut"]}, "method": {"name": "r²SCAN+U (U = 1.7 eV on Mn) on a slab", "program": "dft"}, "notes": ["The cut breaks 10.6 Mn–O (1.92 Å) and 5.3 Zn–O (1.97 Å) bonds per nm², for the two new faces together.", "The slab's two sides differ, so its energy and stress are their means, and any pair of numbers is in the order of the terminations.", "With a U, the d or f electrons at a face may have several states, and no other was sought.", "The slab is bare and stoichiometric. A learned potential (PET-OMat) chose its cut.", "The remaining notes are on the crystal's structure and ground state.", "In our tests on oxides, the gap in r²SCAN with a U missed measured ones by 0.5 eV on average, and was about as often too wide as too narrow.", "r²SCAN+U can choose the wrong magnetic order, or give one to a crystal that really has none."], "caution": "Some of these results are doubtful; see the notes after them.", "values": {"mean_surface_energy_J_per_m2": null, "ionisation_energy_eV": null, "electron_affinity_eV": null}, "structure": {"origin_choice": 2, "cell": {"a": 5.721, "c": 9.265}, "sites": [["Zn", "4a", 0, 0.75, 0.125], ["Mn", "8d", 0, 0, 0.5], ["O", "16h", 0, 0.0237, 0.2546]], "relaxed_in": "r²SCAN+U (U = 1.7 eV on Mn)", "starting_structure": "a measured one from the Crystallography Open Database", "slab": {"atoms": 70, "thickness_A": 20.1, "surface_cell": {"a": 6.16, "b": 6.16, "gamma": 97.5}}}, "ground_state": {"method": "r²SCAN+U", "program": "dft", "energy_above_hull_meV_per_atom": 0, "magnetic_order": "antiferromagnetic"}, "notes_on_the_results": {"notes": ["As cut, the slab has an electric field inside, from a polar cut or from charge that passes between its sides, and it wasn't relaxed. Another termination of this face needn't have one. Such a field tilts a slab's levels, and makes its energy depend on its thickness. So its figures are unreliable, and none is given as a value.", "The remaining notes are on the crystal's structure and ground state.", "In its magnetic order, a distortion strains the crystal by up to 0.4%, which is averaged out in the structure that is given."], "on_the_method": {"known_error": "None applies, since it gives no value."}}, "run_times": {"this_property": ["The learned potential PET-OMat, first guess at the structure, which DFT may not use (14 atoms): 13 s on 4 vCPUs (AMD EPYC).", "The learned potential PET-OMat, screening and relaxations of candidate slabs, 3 runs (at most 96 atoms): from 87 s (1 face) to 4.3 min (13 faces) on 16 vCPUs (AMD EPYC), summing to 8.3 min.", "r²SCAN+U relaxation in a fixed cell, 15 runs (spin-polarised): from 19 s (14 atoms, 80 k-points, 5 steps) to 10 min (140 atoms, 9 k-points, cell with vacuum, 6 steps) on 16 vCPUs, summing to 44 min.", "r²SCAN+U single point, 22 runs (spin-polarised): from 7 s (28 atoms, 54 k-points) to 21 min (70 atoms, 81 k-points, cell with vacuum) on 16 vCPUs, summing to 85 min.", "r²SCAN+U single point, 2 runs (14 atoms, spin-polarised): 31 s (80 k-points) and 35 s (96 k-points) on 4 vCPUs (Intel Xeon).", "r²SCAN+U single point with band energies, 3 runs (140 atoms, spin-polarised, cell with vacuum): from 10 min (8 k-points, bands at 17 k-points) to 24 min (16 k-points, bands at 17 k-points) on 16 vCPUs (Intel Xeon), summing to 49 min.", "r²SCAN+U single point with band energies (14 atoms, 4×4×4 k-mesh, bands at 1 k-point, spin-polarised): 19 s on 4 vCPUs (Intel Xeon).", "HSE06 single point with band energies (14 atoms, 4×4×4 k-mesh, bands at 5 k-points, spin-polarised): 29 s on 16 vCPUs (AMD EPYC).", "HSE06 single point, 3 runs (84 atoms, 4 k-points, spin-polarised, cell with vacuum): 68 min to 2.0 h each on 32 vCPUs (Intel Xeon), summing to 4.3 h.", "HSE06 single point (42 atoms, 16 k-points, spin-polarised, cell with vacuum): 68 min on 16 vCPUs (AMD EPYC).", "Together these used 205 vCPU-hours.", "These runs were for 5 cuts of its faces together."]}}